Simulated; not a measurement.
{"material": "amorphous Fe₇₀B₂₀Co₁₀", "nominal_atomic_percent": {"B": 20.0, "Co": 10.0, "Fe": 70.0}, "how_its_cells_were_made": "The learned potential PET-OMat-S 1.0 cooled 4 melts of about 100 atoms (starting temperature 2500 to 2900 K) at 70 to 81 K/ps, with its pressure corrected to DFT's, to 45% of their starting temperature, and then to 300 K in a few ps. VASP, in r²SCAN at one k-point, with collinear spin from a ferromagnetic start, then relaxed each glass's atoms and volume at 0 K. So fast a quench leaves more disorder than a real glass has, and the composition may really crystallise or unmix.", "cell": "Number 2 of 4. One cell's values scatter about the glass's.", "atoms_in_the_cell": {"B": 20, "Co": 10, "Fe": 70}, "structure": {"method": "A learned potential's quench, relaxed in r²SCAN by VASP.", "cubic_cell_side_angstrom": 10.162, "positions_angstrom": {"B": [[0.98, 0.08, 2.65], [7.69, 3.88, 7.68], [4.68, 8.04, 2.25], [6.63, 9.24, 9.88], [1.23, 1.18, 6.35], [1.17, 8.95, 3.94], [7.74, 5.27, 1.26], [5.64, 0.62, 9.72], [3.44, 5.31, 4.43], [8.79, 2.99, 6.43], [0.68, 7.86, 0.15], [3.46, 8.46, 8.9], [3.95, 4.22, 5.73], [1.37, 5.07, 7.83], [9.17, 0.95, 10.1], [6.33, 1.29, 4.82], [0.12, 6.36, 2.79], [9.33, 6.36, 6.39], [4.76, 3.56, 9.41], [1.62, 7.3, 3.02]], "Co": [[0.38, 0.8, 4.37], [0.11, 8.38, 2.16], [9.36, 6.61, 0.79], [6.45, 2.16, 2.71], [5.53, 7.83, 6.06], [2.73, 2.44, 9.56], [9.69, 4.62, 7.23], [3.56, 6.46, 2.64], [9.88, 6.69, 8.64], [3.73, 6.12, 6.39]], "Fe": [[3.32, 8.48, 6.81], [2.74, 8.05, 0.67], [8.26, 2.25, 4.4], [7.6, 6.0, 7.6], [9.57, 4.89, 4.51], [7.51, 4.52, 5.66], [6.91, 2.05, 6.72], [7.05, 8.24, 7.98], [9.03, 8.96, 9.84], [3.3, 4.31, 8.04], [8.26, 6.63, 2.97], [4.86, 6.84, 8.19], [0.99, 10.1, 0.56], [6.16, 3.84, 1.04], [2.68, 3.03, 4.06], [4.45, 4.09, 2.82], [1.88, 4.7, 5.86], [2.82, 9.22, 2.64], [5.5, 5.75, 4.7], [2.48, 6.54, 8.9], [1.16, 2.81, 7.75], [8.41, 2.83, 1.17], [5.88, 6.2, 1.89], [9.04, 2.52, 8.57], [6.03, 5.21, 9.38], [9.17, 0.59, 2.12], [2.62, 0.46, 7.76], [4.72, 1.81, 8.26], [7.09, 9.66, 5.88], [4.45, 1.33, 3.62], [5.08, 9.95, 1.67], [9.18, 0.87, 6.33], [4.86, 0.54, 6.15], [5.07, 7.83, 0.15], [0.53, 2.36, 0.33], [2.53, 1.41, 2.02], [0.35, 2.66, 2.93], [6.69, 2.65, 9.19], [8.47, 4.65, 9.58], [9.75, 4.59, 1.89], [1.38, 8.66, 8.59], [0.12, 7.22, 4.7], [0.21, 0.51, 8.36], [7.24, 0.79, 0.76], [3.84, 5.13, 0.4], [1.21, 6.86, 6.77], [7.62, 8.65, 1.66], [8.92, 9.15, 4.24], [2.2, 3.76, 1.56], [7.27, 4.4, 3.2], [0.81, 4.57, 9.68], [4.65, 2.09, 0.85], [2.64, 0.33, 4.89], [1.5, 6.15, 1.18], [5.58, 3.16, 4.89], [3.23, 2.37, 6.36], [0.49, 2.9, 5.4], [4.56, 9.09, 4.27], [5.09, 9.5, 8.22], [5.55, 4.19, 7.2], [0.99, 9.25, 6.09], [7.73, 7.17, 5.41], [2.71, 7.51, 4.74], [1.61, 5.13, 3.51], [9.21, 8.5, 7.09], [7.33, 7.03, 10.01], [7.75, 0.36, 8.4], [3.46, 0.09, 10.04], [6.35, 7.88, 3.6], [6.91, 0.01, 3.37]]}}, "density": {"method": "The volume that VASP's r²SCAN gave after the learned potential's quench.", "known_error": "Against 31 measured amorphous metals it was 3% high on average, and its root-mean-square error in a change was 9%.", "g_per_cm3": 7.46}}